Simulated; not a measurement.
{"formula": "Cu2ZnSiS4", "space_group": "Pmn2_1", "property": "relaxed structure and ground state", "method": {"name": "revPBE", "program": "dft", "in_general": "The crystal is relaxed with density functional theory in a plane-wave PAW code, using revPBE, a GGA functional, with spin. DFT starts from a learned potential's guess (PET-MAD or PET-OMat) where that lies near the starting structure, and from the starting structure too where the guess goes far. A few collinear magnetic orders are tried wherever a moment survives, and the relaxation keeps the starting symmetry unless such an order lowers it. All this is at 0 K, for perfectly ordered crystals, without zero-point energy, spin–orbit coupling, a Hubbard U or long-range dispersion forces."}, "values": {"volume_Å3_per_atom": 18.87, "density_g_per_cm3": 3.84, "formation_energy_eV_per_atom": -0.504, "band_gap_eV": 1.19, "least_direct_gap_eV": 1.19, "magnetic_order": "none"}, "structure": {"cell": {"a": 7.447, "b": 6.528, "c": 6.212}, "sites": [["Cu", "4b", 0.248, 0.1727, 0], ["Zn", "2a", 0, 0.35, 0.4907], ["Si", "2a", 0, 0.6705, 0.9897], ["S", "2a", 0, 0.357, 0.8754], ["S", "2a", 0, 0.6812, 0.3397], ["S", "4b", 0.2359, 0.8336, 0.8724]], "relaxed_in": "revPBE", "starting_structure": "a measured one from the Crystallography Open Database", "before_relaxation": {"space_group": "Pmn2_1", "cell": {"a": 7.437, "b": 6.4, "c": 6.139}, "sites": [["Cu", "4b", 0.2474, 0.1743, 0], ["Zn", "2a", 0, 0.3475, 0.496], ["Si", "2a", 0, 0.6743, 0.9921], ["S", "2a", 0, 0.3611, 0.874], ["S", "2a", 0, 0.6784, 0.3411], ["S", "4b", 0.2373, 0.8276, 0.8783]]}}, "measured": ["Measured at an unlisted temperature: a = 7.437 Å, b = 6.400 Å and c = 6.139 Å (Rosmus and Aitken, Acta Crystallographica E, 2011; COD 2229829). The relaxed volume is 3.4% larger. In the measured cell, the relaxed fractional coordinates put every atom within 0.05 Å of its measured place."], "notes_on_the_results": {"notes": ["Relaxed Cu₂ZnSiS₄: space group Pmn2_1, 16 atoms in the primitive cell, 18.87 Å³ per atom, 3.84 g/cm³", "Neighbours: Cu has 4 S at 2.32 to 2.35 Å [CuS₄ tetrahedron, angles 106 to 113°]. Zn has 4 S (1 at 2.36, 1 at 2.39 and 2 at 2.42 Å) [ZnS₄ tetrahedron]. Si has 4 S (1 at 2.17 and 3 at 2.18 Å) [SiS₄ tetrahedron]. S1 has 1 Si at 2.17 Å, 2 Cu at 2.34 Å and 1 Zn at 2.39 Å. S2 has 1 Si at 2.18 Å, 2 Cu at 2.33 Å and 1 Zn at 2.36 Å. S3 has 1 Si at 2.18 Å, 2 Cu at 2.32 and 2.35 Å and 1 Zn at 2.42 Å. The shortest Cu–Zn distance is 3.64 Å, Cu–Cu 3.69 Å, Cu–Si 3.72 Å and Zn–Si 3.73 Å.", "Formation energy: −0.504 eV per atom, from fcc Cu (space group Fm-3m), hcp Zn (space group P6_3/mmc), Si (space group Fd-3m) and orthorhombic S₈ (space group Fddd).", "Magnetism: no moments survive from a start with parallel spins.", "Band gap (revPBE): 1.19 eV, direct, at Γ."]}, "run_times": {"this_calculation": ["revPBE single point, 2 runs (16 atoms): 16 s (36 k-points, spin-polarised) and 16 s (128 k-points) on 4 vCPUs (AMD EPYC).", "revPBE relaxation (16 atoms, 36 k-points, 6 steps): 19 s on 4 vCPUs (AMD EPYC).", "revPBE single point with band energies, 2 runs (16 atoms, 36 k-points): 8 s (bands at 4 k-points) and 27 s (bands at 72 k-points) on 4 vCPUs (AMD EPYC).", "Together these used 5.7 vCPU-minutes."]}}